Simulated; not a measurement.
{"step": "Al(CH3)Cl2* → Al(CH3)Cl* + Cl*", "face": "Ni₂Al₃(10-11)", "about": "Part of a network of reactions for the thermal atomic layer deposition of Ni2Al3 on itself. The slab was cut from the crystal at rev-vdW-DF2's lattice (a = 4.023, c = 4.895 Å), and is 8.5 Å thick, with its lowest 56% of atoms held and Al outermost. In rev-vdW-DF2 it had the lowest surface energy of 27 endings of 9 low-index faces that aren't polar, each in its smallest cell, at chemical potentials midway between those of the film's equilibria with its two neighbouring solids. In rev-vdW-DF2's tests of this slab with Cl, CO and an adatom, a finer k-mesh than the energies' moved an energy of adsorption by up to 0.01 eV (0.9%), a wider cell (where the site was the same) by 0.01 eV (0.9%), and more held layers by 0.04 eV (2.9%), where the percentages are of those energies' mean size.", "method": "Plane-wave PAW DFT in our DFT code. rev-vdW-DF2 made the structures and vibrations, from starts that learned potentials proposed, and r²SCAN+rVV10, optB88-vdW and RPBE are single points on those structures. optB88-vdW is close kin to rev-vdW-DF2, so their agreement shows little, and RPBE has no dispersion, so it binds large fragments too weakly. A star marks what is adsorbed. Each fragment is alone in its cell on a clean face, where a film that grows is crowded and rough. Energies are electronic, with no zero-point energy unless they say so. The slab is Al60Ni30, with its lowest 50 atoms held, in a cell of 1.21 nm² by 27.5 Å, with a dipole correction. Its k-mesh is 2×2 shifted for structures and 3×3 for energies, which are extrapolated from a Gaussian smearing of 0.2 eV. Each energy had a search for lower electronic states. rev-vdW-DF2's also tested for a magnet, and the other methods have spin only where it found one. Wavenumbers are with the slab held still, so by the reduced mass the stretch of a bond to one of its atoms is too low, by up to about half where that atom is much the lighter. Reactants and products are each at their lowest found, and apart, from runs that aren't among those timed here. Free molecules and solids were relaxed in rev-vdW-DF2 too, in cells and meshes of their own, and each method has one cutoff for them and the slab. Atoms count as bonded within 1.22 times the sum of their covalent radii plus 0.1 Å, and hollows of different stacking aren't told apart.", "search": "The learned potential PET-MAD began 18 scans and 40 guesses with the bonds half made, and refined the lowest, which it also tried at 24 other places. Another learned potential climbed from 32 copies of the lowest tops. DFT tried 5 of the lowest paths, and a lower one may exist. Moves between sites and conformers are taken to be faster than the step. One calculator jumped between all these structures, which is the likely cause of any warning on its trajectory's energy.", "known_errors": ["Against 15 barriers of small molecules on Ru, Rh, Ir and NiAl, derived from measurements (three are those of functionals that match molecular beams, one of them RPBE), the mean absolute error was 0.41 eV (46% of the mean size) in rev-vdW-DF2, 0.50 (55%) in r²SCAN+rVV10, 0.35 (39%) in optB88-vdW and 0.16 (18%) in RPBE. On average rev-vdW-DF2 put the 7 from the gas 0.56 eV (77%) too low, the 5 splittings on the surface 0.29 eV (31%) too low and the 3 recombinations 0.28 eV (22%) too high. In rev-vdW-DF2, 29 differences between them of over 0.2 eV (0.87 on average) were 58% off, and 86% had the right sign. So rev-vdW-DF2 missed our pass mark (0.2 eV and 25%, with differences under 50% off and 85% right in sign). RPBE met it. Trends between faces are barely tested. No measured case had a halogen, a precursor or a large ligand, or was on Mo or a silicide.", "In all 26 whole reactions that were checked against tabulated enthalpies (of metal halides, carbonyls and RuO₄), all four methods put the way from the gaseous precursor to the film too far uphill, by a mean 1.6 to 1.9 eV a molecule (47% to 57% of the mean size). Their spread doesn't show this error, and how it's shared among the steps is unknown.", "A random 162 steps were searched again on PET-MAD alone, about three times as hard and from another seed. In rev-vdW-DF2 its top was over 0.1 eV lower (about 14% of a typical barrier) in 24, and that much higher in 11. Only 10 of the lower ones were converged saddles that lead to the products, and those were at most 0.5 eV lower.", "As a test of the program alone, VASP made r²SCAN+rVV10 single points on the same structures for 1099 steps of smaller fragments without spin. Its barriers differed from our DFT code's by a mean 0.004 eV (0.6% of their mean size), and by at most 0.03."], "outcome": "The top is a saddle that was converged on DFT's forces, with a negative curvature along its mode. DFT relaxations from its two sides gave the structures before and after it. Those could stop at 0.05 eV/Å, so either may be a shelf and no true minimum.", "top_above_the_reactants_eV": {"rev-vdW-DF2": 0.38, "r²SCAN+rVV10": 0.45, "optB88-vdW": 0.38, "RPBE": 0.35, "range": "0.10 eV, 26% of their mean size (0.07 eV without RPBE)"}, "top_above_the_free_molecule_eV": {"rev-vdW-DF2": -1.98, "r²SCAN+rVV10": -2.02, "optB88-vdW": -2.07, "RPBE": -1.26, "range": "0.81 eV, 44% of their mean size (0.09 eV without RPBE)", "signs": "agree"}, "reaction_energy_eV": {"rev-vdW-DF2": 0.18, "r²SCAN+rVV10": 0.21, "optB88-vdW": 0.22, "RPBE": 0.1, "range": "0.12 eV, 68% of their mean size (0.04 eV without RPBE)", "signs": "agree"}, "rates": {"about": "By transition-state theory, at kT/h over the highest in free energy of the top and the two sides, with no tunnelling, diffusion or count of equivalent paths. Where two fragments meet, a constant is per site, and is to be multiplied by both coverages. The adsorbate's atoms vibrate harmonically on a rigid slab, with imaginary modes and those under 50 cm⁻¹ raised to that, which understates the entropy of what is loosely bound.", "°C": [200, 300, 400], "forward": {"rev-vdW-DF2_zero_point_change_to_the_top_eV": -0.02, "rev-vdW-DF2_prefactor_over_the_top_at_300_°C_per_s": "8.8e+12", "log10_rate_constant_per_s": {"rev-vdW-DF2": [9.1, 9.8, 10.3], "r²SCAN+rVV10": [8.3, 9.2, 9.7], "optB88-vdW": [9.1, 9.8, 10.3], "RPBE": [9.4, 10.0, 10.5], "range": [1.1, 0.8, 0.8], "range_without_RPBE": [0.8, 0.6, 0.6]}}, "backward": {"rev-vdW-DF2_zero_point_change_to_the_top_eV": -0.01, "rev-vdW-DF2_prefactor_over_the_top_at_300_°C_per_s": "4.5e+12", "log10_rate_constant_per_s": {"rev-vdW-DF2": [10.6, 11.0, 11.2], "r²SCAN+rVV10": [10.2, 10.6, 10.9], "optB88-vdW": [11.0, 11.3, 11.5], "RPBE": [10.1, 10.5, 10.9], "range": [0.9, 0.8, 0.6], "range_without_RPBE": [0.8, 0.7, 0.6]}}, "from_the_gas": {"about": "Of an ideal gas that is trapped at every collision, and then either leaves or takes this step, on 15 sites a nm².", "collisions_per_site_and_s_at_10_Pa": [7600.0, 6900.0, 6400.0], "log10_chance_per_collision": {"rev-vdW-DF2": [0.0, 0.0, 0.0], "r²SCAN+rVV10": [0.0, 0.0, 0.0], "optB88-vdW": [0.0, 0.0, 0.0], "RPBE": [0.0, 0.0, 0.0], "range": [0.0, 0.0, 0.0], "range_without_RPBE": [0.0, 0.0, 0.0]}}}, "in_rev-vdW-DF2": {"apart": {"Al(CH3)Cl2*": "Al to 1 Al; Cl to 1 Al (×2)", "Al(CH3)Cl*": "Al to 2 Al; Cl to 1 Al", "Cl*": "Cl to 2 Al"}, "along_the_path": {"before": {"eV_against_the_top_on_the_structures_mesh": -0.37, "parting_Al1–Cl7_Å": 2.36, "bonded": "Al to 1 Al; Cl to 1 Al (×2)"}, "top": {"eV_against_the_top_on_the_structures_mesh": 0.0, "parting_Al1–Cl7_Å": 3.44, "bonded": "Al to 2 Al; Cl to 1 Al (×2)"}, "after": {"eV_against_the_top_on_the_structures_mesh": -0.03, "parting_Al1–Cl7_Å": 3.98, "bonded": "Al to 2 Al; Cl to 1 Al (×2)"}}, "at_the_top": {"bonds_to_the_slab_Å": {"Al1–Al(s)": [2.51, 3.04], "Cl6–Al(s)": [2.38], "Cl7–Al(s)": [2.22]}, "own_bonds_Å": {"Al1–C2": 1.96, "C2–H3": 1.1, "C2–H4": 1.1, "C2–H5": 1.1, "Al1–Cl6": 2.35}, "bader_charge_e": -1.46, "bader_charges_e": {"Al1": 0.97, "C2": -0.73, "H3": 0.0, "H4": 0.01, "H5": 0.02, "Cl6": -0.89, "Cl7": -0.85}, "work_function_eV": {"clean": 3.87, "with_it": 4.3}, "largest_move_of_a_slab_atom_Å": 0.39, "wavenumbers_cm-1": "68i 55 60 68 73 82 96 114 180 219 266 291 617 632 657 1168 1394 1397 2935 3013 3020", "structure_Å": "Al1 0.00 0.00 2.38; C2 0.24 0.68 4.20; H3 0.35 1.77 4.20; H4 1.12 0.24 4.68; H5 -0.64 0.42 4.80; Cl6 0.10 -2.34 2.49; Cl7 -3.43 -0.28 2.43; Al(s) 1.89 0.77 0.12; Al(s) -0.77 0.30 0.01; Al(s) -0.22 -2.67 0.14; Al(s) -3.59 -0.59 0.24"}}, "notes": ["No barrier was sought between the gas and its adsorbed state."], "run_times": ["a search for a fragment's poses with the learned potential PET-MAD (97 atoms): 522 s on 16 vCPUs (AMD EPYC).", "a search for a step's saddles with the learned potential PET-MAD (97 atoms): 668 s on 16 vCPUs (Intel Xeon).", "rev-vdW-DF2 search for a saddle and its ends in our DFT code, with the learned potential PET-MAD choosing the steps, 2 runs (97 atoms): 275 to 1,519 s each on 16 vCPUs (AMD EPYC, Intel Xeon).", "rev-vdW-DF2 relaxation of a slab in our DFT code (90 atoms): 31 s on 16 vCPUs (AMD EPYC).", "rev-vdW-DF2 single point on a slab in our DFT code, with a search for lower electronic states, 3 runs (90 to 97 atoms): 22 to 587 s each on 16 vCPUs (AMD EPYC, Intel Xeon).", "r²SCAN+rVV10 single point on a slab in our DFT code, with a search for lower electronic states, 2 runs (90 to 97 atoms): 209 to 277 s each on 16 vCPUs (AMD EPYC, Intel Xeon).", "optB88-vdW single point on a slab in our DFT code, with a search for lower electronic states, 2 runs (90 to 97 atoms): 115 to 123 s each on 16 vCPUs (Intel Xeon).", "RPBE single point on a slab in our DFT code, with a search for lower electronic states, 2 runs (90 to 97 atoms): 192 to 205 s each on 16 vCPUs (Intel Xeon).", "searches for saddles and their ends with a learned potential, and not DFT (97 atoms): 9 s on one shared H100.", "rev-vdW-DF2 force constants of an adsorbate by finite differences in our DFT code, 2 runs (97 atoms): 386 to 700 s each on 16 vCPUs (Intel Xeon)."]}